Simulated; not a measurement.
{"formula": "Na2PdCl5", "space_group": "Cmcm", "property": "relaxed structure and formation energy", "method": {"name": "r²SCAN+rVV10", "program": "dft", "known_error": "On compounds with a large volume per atom in our tests, it missed measured formation enthalpies by 0.06 eV per atom and volumes by 1.7% on average. Its competing phases and elements may have used any of our builds. Put on one zero, their energies agreed within 0.13 meV per atom in nine of ten, but about one magnetic run in fifty ended in another state."}, "notes": ["A learned potential took the relaxation's first steps, and DFT finished it. No distortion of lower symmetry was looked for, except any that an order of spins or orbitals brings, so the crystal may be unstable against one.", "The hull is built from a list of measured and predicted phases of these elements, in the same method. Most of those were relaxed by a learned potential and then loosely by DFT, which in a few left the potential's cell as it was.", "In our tests the cohesive energies of 22 transition metals missed by 0.4 eV per atom on average, and a compound carries its elements' errors in proportion.", "The states at the Fermi level are averaged over about 0.1 eV.", "A label such as Cl1 counts that element's sites, in the structure's order.", "The formation energy is relative to bcc Na, fcc Pd (ferromagnetic in r²SCAN+rVV10, unlike the real metal; the moments lower that metal by about 10 meV per Pd atom) and Cl₂ molecules.", "Our list of phases has no other structure of this formula, so none was compared."], "caution": "Some of these results are doubtful; see the notes after them.", "structure": {"cell": {"a": 5.227, "b": 12.651, "c": 12.08}, "sites": [["Na", "8f", 0, 0.163, 0.0776], ["Pd", "4c", 0, 0.816, 0.25], ["Cl", "4c", 0, 0.3104, 0.25], ["Cl", "8f", 0, 0.0547, 0.6162], ["Cl", "8f", 0, 0.3133, 0.6099]], "relaxed_in": "r²SCAN+rVV10", "before_relaxation": {"source": "a calculated one from the Open Quantum Materials Database", "space_group": "Cmcm", "cell": {"a": 5.276, "b": 13.024, "c": 12.228}, "sites": [["Na", "8f", 0, 0.1603, 0.0786], ["Pd", "4c", 0, 0.8187, 0.25], ["Cl", "4c", 0, 0.3093, 0.25], ["Cl", "8f", 0, 0.0547, 0.6161], ["Cl", "8f", 0, 0.3074, 0.6108]]}}, "values": {"formation_energy_eV_per_atom": -1.375, "energy_above_hull_meV_per_atom": 40, "cohesive_energy_eV_per_atom": 3.03, "band_gap_eV": 0.0, "states_at_fermi_level_per_eV_per_atom": 0.08, "unenhanced_sommerfeld_coefficient_mJ_per_K2_per_mol_of_atoms": 0.18, "density_g_per_cm3": 2.74, "volume_Å3_per_atom": 24.96, "magnetic_order": "none", "dimensions_of_bonding": 3, "is_polar": false, "nearest_neighbours_Å": {"Pd–Cl": 2.3, "Na–Cl": 2.66}, "neighbours": {"Na": "6 Cl at 2.66 to 2.96 Å", "Pd": "6 Cl (2 at 2.30, 2 at 2.35 and 2 at 2.61 Å)", "Cl1": "2 Pd at 2.61 Å and 2 Na at 2.80 Å", "Cl2": "1 Pd at 2.30 Å and 2 Na at 2.71 and 2.79 Å", "Cl3": "1 Pd at 2.35 Å and 3 Na (2 at 2.66 and 1 at 2.96 Å)"}, "shortest_distances_of_other_pairs_Å": {"Na–Pd": 3.86, "Na–Na": 3.9}, "lowest_mixture_of_other_formulas": [{"formula": "Na2PdCl6", "space_group": "P2_1/c", "share_of_atoms": 0.562, "formation_energy_eV_per_atom": -1.325, "structure_is_from": "Alexandria"}, {"formula": "NaCl", "space_group": "Fm-3m", "share_of_atoms": 0.25, "formation_energy_eV_per_atom": -2.147, "structure_is_from": "the Materials Project"}, {"formula": "PdCl2", "space_group": "P2_1/c", "share_of_atoms": 0.188, "formation_energy_eV_per_atom": -0.712, "structure_is_from": "the Materials Project"}], "energy_above_that_mixture_meV_per_atom": 40}, "notes_on_the_results": {"notes": ["Through its 6 Cl, Na shares edges with 3 Na and 3 Pd, and corners with 3 Na (Na–Cl–Na 96 to 159°) and 1 Pd. Through its 6 Cl, Pd shares edges with 6 Na, and corners with 2 Na and 2 Pd (Pd–Cl–Pd 177°).", "The relaxed crystal is itself among the listed phases, one from OQMD.", "No lower state came from starting with parallel or opposed spins.", "In our runs, under 1% of the halogen-rich crystals that began from a measured structure were metals without moments. So the real crystal may distort, split its valences or take moments, and have a gap, though HSE06 seldom opened one in such a metal's own structure."]}, "run_times": {"relaxation_and_ground_state": ["The learned potential PET-MAD, first guess at the structure, which DFT may not use (16 atoms): 12 s on 4 vCPUs (AMD EPYC).", "r²SCAN+rVV10 single point, 7 runs: from 14 s (16 atoms, 48 k-points, spin-polarised, light settings) to 82 s (16 atoms, 240 k-points) on 4 vCPUs, summing to 3.5 min.", "r²SCAN+rVV10 single point, 4 runs (spin-polarised, light settings): from 5 s (16 atoms, 48 k-points) to 25 s (32 atoms, 24 k-points) on 16 vCPUs, summing to 55 s.", "r²SCAN+rVV10 relaxation (16 atoms, 120 k-points, 6 steps): 35 s on 4 vCPUs (Intel Xeon 6975P-C).", "r²SCAN+rVV10 single point with band energies (16 atoms, 144 k-points, bands at 124 k-points): 97 s on 4 vCPUs (AMD EPYC 7R32).", "Together these used 38 vCPU-minutes."]}}